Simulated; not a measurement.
{"formula": "Ba2NiReO6", "space_group": "Fm-3m", "property": "plasma frequency and Fermi velocity", "method": {"name": "r²SCAN+U (U = 2.4 eV on Ni)", "program": "The DFT code and BoltzTraP2 26.3.1", "known_error": "In our tests on 28 metals, its plasma frequencies missed the measured ones by 13% in the median and were mostly too high, most of all in the magnets Fe and FeSn, at 1.7 and 2.6 times the measured."}, "notes": ["BoltzTraP2 interpolated the bands from 2456 irreducible k-points. The sums over the Fermi surface are at 300 K, without spin–orbit coupling. The plasma frequency is Drude's, unscreened. All electrons are taken to have one mean free path λ, which isn't calculated. Correlations that make electrons heavier are left out.", "These figures depend on the U, and this method can leave a real Mott insulator metallic.", "These are the figures of the magnetic order that is given, and can change much with that order.", "The remaining notes are on the crystal's structure and ground state.", "The magnetic orders were compared without spin–orbit coupling, which is strong on Re, and can change which is lowest.", "r²SCAN+U can choose the wrong magnetic order, or give one to a crystal that really has none."], "caution": "The crystal's structure or ground state is in some doubt; see the notes after the results.", "values": {"plasma_frequency_eV": 1.21, "rms_fermi_velocity_1e5_m_per_s": 1.32, "resistivity_times_mean_free_path_1e-16_ohm_m2": 52.5, "spin_polarisation_of_current_percent": 100}, "structure": {"cell": {"a": 8.061}, "sites": [["Ba", "8c", 0.25, 0.25, 0.25], ["Ni", "4a", 0, 0, 0], ["Re", "4b", 0.5, 0.5, 0.5], ["O", "24e", 0.2611, 0, 0]], "relaxed_in": "r²SCAN+U (U = 2.4 eV on Ni)", "starting_structure": "a calculated one from the Materials Project"}, "ground_state": {"method": "r²SCAN+U", "program": "dft", "energy_above_hull_meV_per_atom": 29, "magnetic_order": "ferromagnetic"}, "notes_on_the_results": {"notes": ["The mean plasma frequency is 1.21 eV for the majority spin and 0.00 eV for the minority spin, which add in squares. In these sums the two spins have 0.42 and 0.00 states per eV and atom. With one relaxation time, the current's spin polarisation is 100%, in favour of the majority spin.", "The remaining notes are on the crystal's structure and ground state.", "The lowest calculated mixture of competing phases rests on the fitted energy of Ni, with which that metal's compounds are usually off by 0.1 eV for each of its atoms, and seldom by over 0.3. Alloys and other metal-rich compounds of Ni are left out in r²SCAN+U, and one of them might lower the mixture.", "The Re ions lie on a symmetry axis and, by a rough count from the net moment, may have their d level partly filled. Uniform strains that split it led to no clearly lower state, but no run started from a Jahn–Teller distortion that alternates from ion to ion. So r²SCAN+U could have missed a gap that needs such a distortion, or an order of the orbitals or charges.", "The crystal comes out as a metal with its U, which suits insulators: a U favours moments, and an order of charges or orbitals that would open a gap can be missed.", "Spin–orbit coupling takes the ground state's density of states at the Fermi level from 0.49 to 0.32 per eV per atom."]}, "run_times": {"this_property": ["r²SCAN+U single point with band energies (10 atoms, 9×9×9 k-mesh, bands at 29 k-points, spin-polarised): 30 s on 4 vCPUs (AMD EPYC).", "r²SCAN+U single point with band energies, 13 runs (10 atoms, 9×9×9 k-mesh, spin-polarised): from 11 s (bands at 72 k-points) to 31 s (bands at 819 k-points) on 16 vCPUs (AMD EPYC), summing to 4.8 min.", "BoltzTraP2, band interpolation and Boltzmann transport, 6 runs (10 atoms, 4 bands): from 3 s (29 irreducible k-points) to 82 s (2,456 irreducible k-points) on 4 vCPUs (Intel Xeon), summing to 1.8 min.", "Together these used 87 vCPU-minutes."]}}